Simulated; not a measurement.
{"formula": "KLu(SeO4)2", "space_group": "R-3", "property": "electric field gradients and quadrupole couplings", "method": {"name": "r²SCAN", "program": "dft", "known_error": "In our tests on 74 crystals, 83 quadrupole couplings of various elements lay typically 10% from the measured ones, and within 25% four times in five, though small ones can be far off."}, "notes": ["The gradients are for atoms at rest. Vzz is the tensor's principal value of largest size. A coupling is the size of eQVzz/h, for the isotope's tabulated quadrupole moment Q (Stone, IAEA, INDC(NDS)-0833, 2021). A site's number counts its element's sites in the structure's order.", "Spin–orbit coupling is left out, which can move the gradients at and beside Lu. In our tests it moved some heavy elements' by next to nothing, and Bi's in Bi₂Se₃ by over half.", "The remaining notes are on the crystal's structure and ground state.", "The gap in r²SCAN is typically 20 to 30% too narrow, by our tests."], "caution": "The crystal's structure or ground state is in some doubt; see the notes after the results.", "values": {"sites": {"K": {"Vzz_1e21_V_per_m2": 1.39, "asymmetry": 0.0, "Vzz_axis": "along c", "isotope": "39K", "quadrupole_coupling_size_MHz": 2.02, "highest_NQR_line_MHz": 1.01}, "Lu": {"Vzz_1e21_V_per_m2": -4.33, "asymmetry": 0.0, "isotope": "175Lu", "quadrupole_coupling_size_MHz": 366, "highest_NQR_line_MHz": 78.3}, "Se": {"Vzz_1e21_V_per_m2": -6.75, "asymmetry": 0.0}, "O1": {"Vzz_1e21_V_per_m2": 18.1, "asymmetry": 0.0, "isotope": "17O", "quadrupole_coupling_size_MHz": 11.2, "highest_NQR_line_MHz": 3.36}, "O2": {"Vzz_1e21_V_per_m2": 16.7, "asymmetry": 0.11, "isotope": "17O", "quadrupole_coupling_size_MHz": 10.3, "highest_NQR_line_MHz": 3.1}}}, "structure": {"cell": {"a": 5.22, "c": 23.425}, "sites": [["K", "3a", 0, 0, 0], ["Lu", "3b", 0, 0, 0.5], ["Se", "6c", 0, 0, 0.2471], ["O", "6c", 0, 0, 0.316], ["O", "18f", 0.0283, 0.3784, 0.8891]], "relaxed_in": "r²SCAN", "starting_structure": "a calculated one, made by putting other elements into a structure from the Materials Project or the Crystallography Open Database and relaxing it with the learned potential PET-OMat"}, "ground_state": {"method": "r²SCAN", "program": "dft", "energy_above_hull_meV_per_atom": 5, "magnetic_order": "none"}, "notes_on_the_results": {"notes": ["The remaining notes are on the crystal's structure and ground state.", "The crystal lies 5 meV per atom above another structure of this formula, one built by analogy with a form of KCeS₂O₈, in space group P-1."]}, "run_times": {"this_property": ["r²SCAN single point with electric field gradients (12 atoms, 196 k-points): 21 s on 4 vCPUs (Intel Xeon)."]}}